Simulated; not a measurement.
{"formula": "K5TeO6", "space_group": "C2/m", "property": "plasma frequency and Fermi velocity", "method": {"name": "r²SCAN", "program": "The DFT code and BoltzTraP2 26.3.1", "known_error": "In our tests on 28 metals, its plasma frequencies missed the measured ones by 13% in the median and were mostly too high, most of all in the magnets Fe and FeSn, at 1.7 and 2.6 times the measured."}, "notes": ["BoltzTraP2 interpolated the bands from 788 irreducible k-points. The sums over the Fermi surface are at 300 K, without spin–orbit coupling. The plasma frequency is Drude's, unscreened. All electrons are taken to have one mean free path λ, which isn't calculated. Correlations that make electrons heavier are left out.", "These are the figures of the magnetic order that is given, and can change much with that order.", "The remaining notes are on the crystal's structure and ground state.", "Without a U, r²SCAN can turn an insulating oxide or halide with moments into a metal.", "r²SCAN can give a metal moments that are too large, or that the real one lacks, and can choose the wrong order."], "caution": "The crystal's structure or ground state is in some doubt; see the notes after the results.", "structure": {"cell": {"a": 6.485, "b": 11.028, "c": 6.272, "beta": 111.16}, "sites": [["K", "2a", 0, 0, 0], ["K", "4g", 0, 0.3279, 0], ["K", "4h", 0, 0.1662, 0.5], ["Te", "2d", 0, 0.5, 0.5], ["O", "4i", 0.3205, 0, 0.6902], ["O", "8j", 0.1887, 0.3749, 0.6951]], "relaxed_in": "r²SCAN", "starting_structure": "a calculated one from the Alexandria database"}, "values": {"plasma_frequency_eV": 0.59, "rms_fermi_velocity_1e5_m_per_s": 0.54, "resistivity_times_mean_free_path_1e-16_ohm_m2": 82.4, "lowest_plasma_frequency_eV": 0.35, "highest_plasma_frequency_eV": 0.74, "resistivity_times_mean_free_path_along_best_axis_1e-16_ohm_m2": 53.5, "resistivity_times_mean_free_path_along_worst_axis_1e-16_ohm_m2": 185, "spin_polarisation_of_current_percent": -100}, "ground_state": {"method": "r²SCAN", "program": "dft", "energy_above_hull_meV_per_atom": 41, "magnetic_order": "ferromagnetic", "kind_of_order_is_decided_in_this_method": false}, "notes_on_the_results": {"notes": ["The plasma frequency is 0.74 eV at 5° from [101], 0.60 at 3° from [10−1] and 0.35 along b, with a root mean square of 0.59.", "The resistivity times λ is 53.5 × 10⁻¹⁶ Ω m² at 9° from [101], 81.3 at 7° from [10−1] and 185 along b, with a harmonic mean of 82.4.", "The mean plasma frequency is 0.00 eV for the majority spin and 0.59 eV for the minority spin, which add in squares. In these sums the two spins have 0.00 and 0.79 states per eV and atom. With one relaxation time, the current's spin polarisation is 100%, in favour of the minority spin.", "The remaining notes are on the crystal's structure and ground state.", "The magnetic order is undecided, since the lowest states are too close to rank with confidence.", "The ground state's Fermi level lies about 0.1 eV below a gap of about 2.7 eV, with 1 hole between them for every 12 atoms."]}, "run_times": {"this_property": ["r²SCAN single point with band energies, 5 runs (12 atoms, 8×8×8 k-mesh, spin-polarised): from 21 s (bands at 320 k-points) to 1.8 min (bands at 788 k-points) on 16 vCPUs, summing to 5.2 min.", "BoltzTraP2, band interpolation and Boltzmann transport, 3 runs (12 atoms, 6 bands): from 3 s (116 irreducible k-points) to 7 s (788 irreducible k-points) on 4 vCPUs (AMD EPYC), summing to 13 s.", "Together these used 84 vCPU-minutes."]}}